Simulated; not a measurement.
{"series": "Ions by the loss of X from TeClX, in the gas", "what_changes": "the ligand X", "about": "These values are gathered from the members' own records, and the series may have further members that aren't given here. A pair of members is compared in the methods that have both. The methods disagree on it if two put it in opposite orders, each by more than any stated margin, and it's otherwise too close to tell if one is within that margin. Signs are counted likewise. A percentage is null where the mean size is within the margin. Agreement between methods doesn't show that they're right.", "quantities": [{"quantity": "the threshold at 0 K of dissociative attachment, with the electron on what is lost, in eV", "methods_and_checks": ["A threshold is the least energy that an electron has to bring for the parts at rest, with no barrier or resonance calculated, and a negative one means that the step gives out energy. Single points in PySCF, in a triple-zeta basis with diffuse functions (quadruple zeta for CCSD(T)), on ωB97X-D3(BJ) structures, with a shared spin–orbit shift and, unless the value is vertical, zero-point energy. A member may never have been made. Each ion has the lowest form that any start reached. Other isomers weren't searched for, and may lie lower. Thresholds of attachment aren't checked against measurements."], "members": [{"member": "e⁻ + TeHCl → TeCl + H⁻ (X = H)", "ωB97M-V": 1.78, "PBE0-D3(BJ)": 1.92, "r²SCAN-D4": 1.84, "B2GP-PLYP-D3(BJ)": 1.97, "CCSD(T)": 1.85}, {"member": "e⁻ + TeMeCl → TeCl + CH3⁻ (X = Me)", "ωB97M-V": 2.16, "PBE0-D3(BJ)": 2.29, "r²SCAN-D4": 2.17, "B2GP-PLYP-D3(BJ)": 2.22, "CCSD(T)": 2.16}, {"member": "e⁻ + TeEtCl → TeCl + C2H5⁻ (X = Et)", "ωB97M-V": 2.4, "PBE0-D3(BJ)": 2.53, "r²SCAN-D4": 2.41, "B2GP-PLYP-D3(BJ)": 2.49, "CCSD(T)": 2.41}, {"member": "e⁻ + Te(iPr)Cl → TeCl + iPr⁻ (X = iPr, isopropyl)", "ωB97M-V": 2.37, "PBE0-D3(BJ)": 2.46, "r²SCAN-D4": 2.3, "B2GP-PLYP-D3(BJ)": 2.45, "CCSD(T)": 2.36}, {"member": "e⁻ + Te(tBu)Cl → TeCl + tBu⁻ (X = tBu, tert-butyl)", "ωB97M-V": 2.19, "PBE0-D3(BJ)": 2.23, "r²SCAN-D4": 2.05, "B2GP-PLYP-D3(BJ)": 2.24, "CCSD(T)": 2.15}, {"member": "e⁻ + Te(CF3)Cl → TeCl + CF3⁻ (X = CF3, trifluoromethyl)", "ωB97M-V": 0.26, "PBE0-D3(BJ)": 0.48, "r²SCAN-D4": 0.42, "B2GP-PLYP-D3(BJ)": 0.33, "CCSD(T)": 0.31}, {"member": "e⁻ + Te(vinyl)Cl → TeCl + C2H3⁻ (X = vinyl, vinyl)", "ωB97M-V": 1.87, "PBE0-D3(BJ)": 2.08, "r²SCAN-D4": 1.99, "B2GP-PLYP-D3(BJ)": 2.01, "CCSD(T)": 1.94}, {"member": "e⁻ + TePhCl → TeCl + Ph⁻ (X = Ph)", "ωB97M-V": 1.56, "PBE0-D3(BJ)": 1.75, "r²SCAN-D4": 1.64, "B2GP-PLYP-D3(BJ)": 1.72, "CCSD(T)": 1.61}, {"member": "e⁻ + Te(SiH3)Cl → TeCl + SiH3⁻ (X = SiH3, silyl)", "ωB97M-V": 1.07, "PBE0-D3(BJ)": 1.18, "r²SCAN-D4": 1.11, "B2GP-PLYP-D3(BJ)": 1.28, "CCSD(T)": 1.11}, {"member": "e⁻ + Te(SiMe3)Cl → TeCl + SiMe3⁻ (X = SiMe3, trimethylsilyl)", "ωB97M-V": 1.98, "PBE0-D3(BJ)": 2.12, "r²SCAN-D4": 2.03, "B2GP-PLYP-D3(BJ)": 2.12, "CCSD(T)": 1.93}, {"member": "e⁻ + TeCl2 → TeCl + Cl⁻ (X = Cl)", "ωB97M-V": -1.08, "PBE0-D3(BJ)": -0.96, "r²SCAN-D4": -1.01, "B2GP-PLYP-D3(BJ)": -1.04, "CCSD(T)": -1.02}, {"member": "e⁻ + TeCl(NCO) → TeCl + NCO⁻ (X = NCO, isocyanato)", "ωB97M-V": -1.06, "PBE0-D3(BJ)": -0.93, "r²SCAN-D4": -0.96, "B2GP-PLYP-D3(BJ)": -1.02, "CCSD(T)": -1.07}, {"member": "e⁻ + TeCl(NH2) → TeCl + NH2⁻ (X = NH2, amido)", "ωB97M-V": 1.66, "PBE0-D3(BJ)": 1.78, "r²SCAN-D4": 1.7, "B2GP-PLYP-D3(BJ)": 1.67, "CCSD(T)": 1.63}, {"member": "e⁻ + TeCl(NHMe) → TeCl + NHMe⁻ (X = NHMe, methylamido)", "ωB97M-V": 1.75, "PBE0-D3(BJ)": 1.86, "r²SCAN-D4": 1.77, "B2GP-PLYP-D3(BJ)": 1.82, "CCSD(T)": 1.78}, {"member": "e⁻ + TeCl(NHtBu) → TeCl + NHtBu⁻ (X = NHtBu, tert-butylamido)", "ωB97M-V": 1.48, "PBE0-D3(BJ)": 1.61, "r²SCAN-D4": 1.47, "B2GP-PLYP-D3(BJ)": 1.56, "CCSD(T)": 1.48}, {"member": "e⁻ + TeCl(NMe2) → TeCl + NMe2⁻ (X = NMe2, dimethylamido)", "ωB97M-V": 1.45, "PBE0-D3(BJ)": 1.5, "r²SCAN-D4": 1.39, "B2GP-PLYP-D3(BJ)": 1.55, "CCSD(T)": 1.52}, {"member": "e⁻ + TeCl(NEtMe) → TeCl + NEtMe⁻ (X = NEtMe, ethylmethylamido)", "ωB97M-V": 1.33, "PBE0-D3(BJ)": 1.4, "r²SCAN-D4": 1.27, "B2GP-PLYP-D3(BJ)": 1.43, "CCSD(T)": 1.4}, {"member": "e⁻ + TeCl(NEt2) → TeCl + NEt2⁻ (X = NEt2, diethylamido)", "ωB97M-V": 1.24, "PBE0-D3(BJ)": 1.32, "r²SCAN-D4": 1.17, "B2GP-PLYP-D3(BJ)": 1.35, "CCSD(T)": 1.29}, {"member": "e⁻ + TeCl(NiPr2) → TeCl + NiPr2⁻ (X = NiPr2, diisopropylamido)", "ωB97M-V": 1.22, "PBE0-D3(BJ)": 1.32, "r²SCAN-D4": 1.15, "B2GP-PLYP-D3(BJ)": 1.32, "CCSD(T)": 1.23}, {"member": "e⁻ + TeCl(OMe) → TeCl + OCH3⁻ (X = OMe, methoxo)", "ωB97M-V": 0.67, "PBE0-D3(BJ)": 0.69, "r²SCAN-D4": 0.66, "B2GP-PLYP-D3(BJ)": 0.73, "CCSD(T)": 0.76}, {"member": "e⁻ + TeCl(OEt) → TeCl + OEt⁻ (X = OEt, ethoxo)", "ωB97M-V": 0.59, "PBE0-D3(BJ)": 0.61, "r²SCAN-D4": 0.56, "B2GP-PLYP-D3(BJ)": 0.65, "CCSD(T)": 0.67}, {"member": "e⁻ + TeCl(OiPr) → TeCl + OiPr⁻ (X = OiPr, isopropoxo)", "ωB97M-V": 0.52, "PBE0-D3(BJ)": 0.56, "r²SCAN-D4": 0.49, "B2GP-PLYP-D3(BJ)": 0.58, "CCSD(T)": 0.59}, {"member": "e⁻ + TeCl(OtBu) → TeCl + OtBu⁻ (X = OtBu, tert-butoxo)", "ωB97M-V": 0.49, "PBE0-D3(BJ)": 0.55, "r²SCAN-D4": 0.47, "B2GP-PLYP-D3(BJ)": 0.56, "CCSD(T)": 0.53}, {"member": "e⁻ + TeCl(OSiMe3) → TeCl + OSiMe3⁻ (X = OSiMe3, trimethylsiloxo)", "ωB97M-V": -0.1, "PBE0-D3(BJ)": 0.0, "r²SCAN-D4": -0.09, "B2GP-PLYP-D3(BJ)": -0.04, "CCSD(T)": -0.1}, {"member": "e⁻ + TeCl(SH) → TeCl + SH⁻ (X = SH, sulfanyl)", "ωB97M-V": -0.08, "PBE0-D3(BJ)": 0.09, "r²SCAN-D4": 0.02, "B2GP-PLYP-D3(BJ)": 0.0, "CCSD(T)": -0.07}, {"member": "e⁻ + TeCl(SMe) → TeCl + SMe⁻ (X = SMe, methanethiolato)", "ωB97M-V": 0.36, "PBE0-D3(BJ)": 0.56, "r²SCAN-D4": 0.51, "B2GP-PLYP-D3(BJ)": 0.47, "CCSD(T)": 0.38}], "agreement": {"margin": 0.05, "all methods": {"on_each_member's_sign": {"agree": 24, "disagree": 1, "too_close_to_tell": 1}, "on_each_pair's_order": {"agree": 307, "disagree": 0, "too_close_to_tell": 18}}, "PBE0-D3(BJ) against ωB97M-V": {"on_each_member's_sign": {"agree": 24, "disagree": 1, "too_close_to_tell": 1}, "on_each_pair's_order": {"agree": 311, "disagree": 0, "too_close_to_tell": 14}, "mean_difference": 0.112, "mean_absolute_difference_as_percent_of_the_mean_size": 8.9, "mean_absolute_difference_in_changes_between_members_as_percent_of_their_mean_size": 5.9}, "r²SCAN-D4 against ωB97M-V": {"on_each_member's_sign": {"agree": 25, "disagree": 0, "too_close_to_tell": 1}, "on_each_pair's_order": {"agree": 310, "disagree": 0, "too_close_to_tell": 15}, "mean_difference": 0.0173, "mean_absolute_difference_as_percent_of_the_mean_size": 4.9, "mean_absolute_difference_in_changes_between_members_as_percent_of_their_mean_size": 7.9}, "B2GP-PLYP-D3(BJ) against ωB97M-V": {"on_each_member's_sign": {"agree": 24, "disagree": 0, "too_close_to_tell": 2}, "on_each_pair's_order": {"agree": 314, "disagree": 0, "too_close_to_tell": 11}, "mean_difference": 0.09, "mean_absolute_difference_as_percent_of_the_mean_size": 7.2, "mean_absolute_difference_in_changes_between_members_as_percent_of_their_mean_size": 4.6}, "CCSD(T) against ωB97M-V": {"on_each_member's_sign": {"agree": 26, "disagree": 0}, "on_each_pair's_order": {"agree": 315, "disagree": 0, "too_close_to_tell": 10}, "mean_difference": 0.0288, "mean_absolute_difference_as_percent_of_the_mean_size": 3.1, "mean_absolute_difference_in_changes_between_members_as_percent_of_their_mean_size": 4.1}}}, {"quantity": "the threshold at 0 K of dissociative ionisation, in eV", "methods_and_checks": ["A threshold is the least energy that an electron has to bring for the parts at rest, with no barrier or resonance calculated, and a negative one means that the step gives out energy. Single points in PySCF, in a triple-zeta basis with diffuse functions (quadruple zeta for CCSD(T)), on ωB97X-D3(BJ) structures, with a shared spin–orbit shift and, unless the value is vertical, zero-point energy. A member may never have been made. Each ion has the lowest form that any start reached. Other isomers weren't searched for, and may lie lower. The check that follows covers only the members that are marked as within it. On 16 measured thresholds of dissociative ionisation (of halomethanes, three hydrides and three carbonyls), ωB97M-V is off by a mean of 0.25 eV (2.1%), which passes the limit of 3% that was set beforehand, as do its trends."], "members": [{"member": "e⁻ + TeHCl → TeCl⁺ + H + 2 e⁻ (X = H)", "ωB97M-V": 11.43, "PBE0-D3(BJ)": 11.33, "r²SCAN-D4": 11.3, "B2GP-PLYP-D3(BJ)": 11.29, "CCSD(T)": 11.42}, {"member": "e⁻ + TeMeCl → TeCl⁺ + CH3 + 2 e⁻ (X = Me)", "ωB97M-V": 11.1, "PBE0-D3(BJ)": 11.05, "r²SCAN-D4": 10.82, "B2GP-PLYP-D3(BJ)": 10.98, "CCSD(T)": 11.06}, {"member": "e⁻ + TeEtCl → TeCl⁺ + C2H5 + 2 e⁻ (X = Et)", "ωB97M-V": 11.04, "PBE0-D3(BJ)": 10.98, "r²SCAN-D4": 10.75, "B2GP-PLYP-D3(BJ)": 10.96, "CCSD(T)": 11.03}, {"member": "e⁻ + Te(iPr)Cl → TeCl⁺ + iPr + 2 e⁻ (X = iPr, isopropyl)", "ωB97M-V": 10.96, "PBE0-D3(BJ)": 10.88, "r²SCAN-D4": 10.66, "B2GP-PLYP-D3(BJ)": 10.91, "CCSD(T)": 10.98}, {"member": "e⁻ + Te(tBu)Cl → TeCl⁺ + tBu + 2 e⁻ (X = tBu, tert-butyl)", "ωB97M-V": 10.94, "PBE0-D3(BJ)": 10.82, "r²SCAN-D4": 10.6, "B2GP-PLYP-D3(BJ)": 10.91, "CCSD(T)": 10.98}, {"member": "e⁻ + Te(CF3)Cl → TeCl⁺ + CF3 + 2 e⁻ (X = CF3, trifluoromethyl)", "ωB97M-V": 10.98, "PBE0-D3(BJ)": 10.81, "r²SCAN-D4": 10.71, "B2GP-PLYP-D3(BJ)": 10.8, "CCSD(T)": 10.92}, {"member": "e⁻ + Te(vinyl)Cl → TeCl⁺ + C2H3 + 2 e⁻ (X = vinyl, vinyl)", "ωB97M-V": 11.46, "PBE0-D3(BJ)": 11.43, "r²SCAN-D4": 11.24, "B2GP-PLYP-D3(BJ)": 11.43, "CCSD(T)": 11.45}, {"member": "e⁻ + TePhCl → TeCl⁺ + Ph + 2 e⁻ (X = Ph)", "ωB97M-V": 11.57, "PBE0-D3(BJ)": 11.5, "r²SCAN-D4": 11.27, "B2GP-PLYP-D3(BJ)": 11.59, "CCSD(T)": 11.58}, {"member": "e⁻ + Te(SiH3)Cl → TeCl⁺ + SiH3 + 2 e⁻ (X = SiH3, silyl)", "ωB97M-V": 11.41, "PBE0-D3(BJ)": 11.33, "r²SCAN-D4": 11.16, "B2GP-PLYP-D3(BJ)": 11.33, "CCSD(T)": 11.33}, {"member": "e⁻ + Te(SiMe3)Cl → TeCl⁺ + SiMe3 + 2 e⁻ (X = SiMe3, trimethylsilyl)", "ωB97M-V": 11.79, "PBE0-D3(BJ)": 11.67, "r²SCAN-D4": 11.49, "B2GP-PLYP-D3(BJ)": 11.7, "CCSD(T)": 11.69}, {"member": "e⁻ + TeCl2 → TeCl⁺ + Cl + 2 e⁻ (X = Cl)", "ωB97M-V": 11.4, "PBE0-D3(BJ)": 11.39, "r²SCAN-D4": 11.34, "B2GP-PLYP-D3(BJ)": 11.28, "CCSD(T)": 11.35}, {"member": "e⁻ + TeCl(NCO) → TeCl⁺ + NCO + 2 e⁻ (X = NCO, isocyanato)", "ωB97M-V": 11.32, "PBE0-D3(BJ)": 11.32, "r²SCAN-D4": 11.17, "B2GP-PLYP-D3(BJ)": 11.38, "CCSD(T)": 11.36}, {"member": "e⁻ + TeCl(NH2) → TeCl⁺ + NH2 + 2 e⁻ (X = NH2, amido)", "ωB97M-V": 11.22, "PBE0-D3(BJ)": 11.16, "r²SCAN-D4": 11.01, "B2GP-PLYP-D3(BJ)": 11.13, "CCSD(T)": 11.2}, {"member": "e⁻ + TeCl(NHMe) → TeCl⁺ + NHMe + 2 e⁻ (X = NHMe, methylamido)", "ωB97M-V": 11.03, "PBE0-D3(BJ)": 10.96, "r²SCAN-D4": 10.8, "B2GP-PLYP-D3(BJ)": 10.99, "CCSD(T)": 11.06}, {"member": "e⁻ + TeCl(NHtBu) → TeCl⁺ + NHtBu + 2 e⁻ (X = NHtBu, tert-butylamido)", "ωB97M-V": 11.11, "PBE0-D3(BJ)": 11.05, "r²SCAN-D4": 10.88, "B2GP-PLYP-D3(BJ)": 11.1, "CCSD(T)": 11.14}, {"member": "e⁻ + TeCl(NMe2) → TeCl⁺ + NMe2 + 2 e⁻ (X = NMe2, dimethylamido)", "ωB97M-V": 10.81, "PBE0-D3(BJ)": 10.73, "r²SCAN-D4": 10.57, "B2GP-PLYP-D3(BJ)": 10.82, "CCSD(T)": 10.88}, {"member": "e⁻ + TeCl(NEtMe) → TeCl⁺ + NEtMe + 2 e⁻ (X = NEtMe, ethylmethylamido)", "ωB97M-V": 10.79, "PBE0-D3(BJ)": 10.73, "r²SCAN-D4": 10.56, "B2GP-PLYP-D3(BJ)": 10.81, "CCSD(T)": 10.87}, {"member": "e⁻ + TeCl(NEt2) → TeCl⁺ + NEt2 + 2 e⁻ (X = NEt2, diethylamido)", "ωB97M-V": 10.79, "PBE0-D3(BJ)": 10.73, "r²SCAN-D4": 10.56, "B2GP-PLYP-D3(BJ)": 10.83, "CCSD(T)": 10.87}, {"member": "e⁻ + TeCl(NiPr2) → TeCl⁺ + NiPr2 + 2 e⁻ (X = NiPr2, diisopropylamido)", "ωB97M-V": 10.84, "PBE0-D3(BJ)": 10.78, "r²SCAN-D4": 10.59, "B2GP-PLYP-D3(BJ)": 10.87, "CCSD(T)": 10.9}, {"member": "e⁻ + TeCl(OMe) → TeCl⁺ + OCH3 + 2 e⁻ (X = OMe, methoxo)", "ωB97M-V": 11.02, "PBE0-D3(BJ)": 10.9, "r²SCAN-D4": 10.83, "B2GP-PLYP-D3(BJ)": 11.04, "CCSD(T)": 11.15}, {"member": "e⁻ + TeCl(OEt) → TeCl⁺ + OEt + 2 e⁻ (X = OEt, ethoxo)", "note": "OEt keeps 1 imaginary mode, of up to 64i cm⁻¹, which pushing the atoms that way didn't remove.", "ωB97M-V": 11.03, "PBE0-D3(BJ)": 10.9, "r²SCAN-D4": 10.84, "B2GP-PLYP-D3(BJ)": 11.07, "CCSD(T)": 11.17}, {"member": "e⁻ + TeCl(OiPr) → TeCl⁺ + OiPr + 2 e⁻ (X = OiPr, isopropoxo)", "ωB97M-V": 11.13, "PBE0-D3(BJ)": 11.02, "r²SCAN-D4": 10.95, "B2GP-PLYP-D3(BJ)": 11.17, "CCSD(T)": 11.26}, {"member": "e⁻ + TeCl(OtBu) → TeCl⁺ + OtBu + 2 e⁻ (X = OtBu, tert-butoxo)", "ωB97M-V": 11.15, "PBE0-D3(BJ)": 11.04, "r²SCAN-D4": 10.96, "B2GP-PLYP-D3(BJ)": 11.19, "CCSD(T)": 11.27}, {"member": "e⁻ + TeCl(OSiMe3) → TeCl⁺ + OSiMe3 + 2 e⁻ (X = OSiMe3, trimethylsiloxo)", "ωB97M-V": 11.68, "PBE0-D3(BJ)": 11.57, "r²SCAN-D4": 11.46, "B2GP-PLYP-D3(BJ)": 11.74, "CCSD(T)": 11.8}, {"member": "e⁻ + TeCl(SH) → TeCl⁺ + SH + 2 e⁻ (X = SH, sulfanyl)", "ωB97M-V": 11.07, "PBE0-D3(BJ)": 11.11, "r²SCAN-D4": 11.01, "B2GP-PLYP-D3(BJ)": 10.99, "CCSD(T)": 11.03}, {"member": "e⁻ + TeCl(SMe) → TeCl⁺ + SMe + 2 e⁻ (X = SMe, methanethiolato)", "ωB97M-V": 11.04, "PBE0-D3(BJ)": 11.08, "r²SCAN-D4": 10.99, "B2GP-PLYP-D3(BJ)": 11.01, "CCSD(T)": 11.04}], "agreement": {"margin": 0.05, "all methods": {"on_each_member's_sign": {"agree": 26, "disagree": 0}, "on_each_pair's_order": {"agree": 240, "disagree": 27, "too_close_to_tell": 58}}, "PBE0-D3(BJ) against ωB97M-V": {"on_each_member's_sign": {"agree": 26, "disagree": 0}, "on_each_pair's_order": {"agree": 270, "disagree": 3, "too_close_to_tell": 52}, "mean_difference": -0.0708, "mean_absolute_difference_as_percent_of_the_mean_size": 0.7, "mean_absolute_difference_in_changes_between_members_as_percent_of_their_mean_size": 18.0}, "r²SCAN-D4 against ωB97M-V": {"on_each_member's_sign": {"agree": 26, "disagree": 0}, "on_each_pair's_order": {"agree": 260, "disagree": 5, "too_close_to_tell": 60}, "mean_difference": -0.215, "mean_absolute_difference_as_percent_of_the_mean_size": 1.9, "mean_absolute_difference_in_changes_between_members_as_percent_of_their_mean_size": 27.4}, "B2GP-PLYP-D3(BJ) against ωB97M-V": {"on_each_member's_sign": {"agree": 26, "disagree": 0}, "on_each_pair's_order": {"agree": 263, "disagree": 6, "too_close_to_tell": 56}, "mean_difference": -0.0304, "mean_absolute_difference_as_percent_of_the_mean_size": 0.5, "mean_absolute_difference_in_changes_between_members_as_percent_of_their_mean_size": 25.3}, "CCSD(T) against ωB97M-V": {"on_each_member's_sign": {"agree": 26, "disagree": 0}, "on_each_pair's_order": {"agree": 263, "disagree": 5, "too_close_to_tell": 57}, "mean_difference": 0.0262, "mean_absolute_difference_as_percent_of_the_mean_size": 0.5, "mean_absolute_difference_in_changes_between_members_as_percent_of_their_mean_size": 25.9}}}, {"quantity": "the threshold at 0 K of dissociative attachment, with the electron on what remains, in eV", "methods_and_checks": ["A threshold is the least energy that an electron has to bring for the parts at rest, with no barrier or resonance calculated, and a negative one means that the step gives out energy. Single points in PySCF, in a triple-zeta basis with diffuse functions (quadruple zeta for CCSD(T)), on ωB97X-D3(BJ) structures, with a shared spin–orbit shift and, unless the value is vertical, zero-point energy. A member may never have been made. Each ion has the lowest form that any start reached. Other isomers weren't searched for, and may lie lower. Thresholds of attachment aren't checked against measurements."], "members": [{"member": "e⁻ + TeHCl → TeCl⁻ + H (X = H)", "ωB97M-V": 0.24, "PBE0-D3(BJ)": 0.24, "r²SCAN-D4": 0.28, "B2GP-PLYP-D3(BJ)": 0.21, "CCSD(T)": 0.25}, {"member": "e⁻ + TeMeCl → TeCl⁻ + CH3 (X = Me)", "ωB97M-V": -0.09, "PBE0-D3(BJ)": -0.04, "r²SCAN-D4": -0.2, "B2GP-PLYP-D3(BJ)": -0.1, "CCSD(T)": -0.11}, {"member": "e⁻ + TeEtCl → TeCl⁻ + C2H5 (X = Et)", "ωB97M-V": -0.15, "PBE0-D3(BJ)": -0.12, "r²SCAN-D4": -0.27, "B2GP-PLYP-D3(BJ)": -0.12, "CCSD(T)": -0.14}, {"member": "e⁻ + Te(iPr)Cl → TeCl⁻ + iPr (X = iPr, isopropyl)", "ωB97M-V": -0.23, "PBE0-D3(BJ)": -0.21, "r²SCAN-D4": -0.36, "B2GP-PLYP-D3(BJ)": -0.17, "CCSD(T)": -0.19}, {"member": "e⁻ + Te(tBu)Cl → TeCl⁻ + tBu (X = tBu, tert-butyl)", "ωB97M-V": -0.25, "PBE0-D3(BJ)": -0.27, "r²SCAN-D4": -0.42, "B2GP-PLYP-D3(BJ)": -0.17, "CCSD(T)": -0.19}, {"member": "e⁻ + Te(CF3)Cl → TeCl⁻ + CF3 (X = CF3, trifluoromethyl)", "ωB97M-V": -0.21, "PBE0-D3(BJ)": -0.28, "r²SCAN-D4": -0.31, "B2GP-PLYP-D3(BJ)": -0.28, "CCSD(T)": -0.25}, {"member": "e⁻ + Te(vinyl)Cl → TeCl⁻ + C2H3 (X = vinyl, vinyl)", "ωB97M-V": 0.27, "PBE0-D3(BJ)": 0.34, "r²SCAN-D4": 0.21, "B2GP-PLYP-D3(BJ)": 0.35, "CCSD(T)": 0.28}, {"member": "e⁻ + TePhCl → TeCl⁻ + Ph (X = Ph)", "ωB97M-V": 0.38, "PBE0-D3(BJ)": 0.41, "r²SCAN-D4": 0.25, "B2GP-PLYP-D3(BJ)": 0.51, "CCSD(T)": 0.4}, {"member": "e⁻ + Te(SiH3)Cl → TeCl⁻ + SiH3 (X = SiH3, silyl)", "ωB97M-V": 0.22, "PBE0-D3(BJ)": 0.24, "r²SCAN-D4": 0.14, "B2GP-PLYP-D3(BJ)": 0.25, "CCSD(T)": 0.16}, {"member": "e⁻ + Te(SiMe3)Cl → TeCl⁻ + SiMe3 (X = SiMe3, trimethylsilyl)", "ωB97M-V": 0.6, "PBE0-D3(BJ)": 0.57, "r²SCAN-D4": 0.47, "B2GP-PLYP-D3(BJ)": 0.62, "CCSD(T)": 0.52}, {"member": "e⁻ + TeCl2 → TeCl⁻ + Cl (X = Cl)", "ωB97M-V": 0.21, "PBE0-D3(BJ)": 0.3, "r²SCAN-D4": 0.32, "B2GP-PLYP-D3(BJ)": 0.2, "CCSD(T)": 0.18}, {"member": "e⁻ + TeCl(NCO) → TeCl⁻ + NCO (X = NCO, isocyanato)", "ωB97M-V": 0.13, "PBE0-D3(BJ)": 0.23, "r²SCAN-D4": 0.15, "B2GP-PLYP-D3(BJ)": 0.3, "CCSD(T)": 0.19}, {"member": "e⁻ + TeCl(NH2) → TeCl⁻ + NH2 (X = NH2, amido)", "ωB97M-V": 0.03, "PBE0-D3(BJ)": 0.06, "r²SCAN-D4": -0.01, "B2GP-PLYP-D3(BJ)": 0.05, "CCSD(T)": 0.03}, {"member": "e⁻ + TeCl(NHMe) → TeCl⁻ + NHMe (X = NHMe, methylamido)", "ωB97M-V": -0.16, "PBE0-D3(BJ)": -0.13, "r²SCAN-D4": -0.22, "B2GP-PLYP-D3(BJ)": -0.08, "CCSD(T)": -0.11}, {"member": "e⁻ + TeCl(NHtBu) → TeCl⁻ + NHtBu (X = NHtBu, tert-butylamido)", "ωB97M-V": -0.08, "PBE0-D3(BJ)": -0.04, "r²SCAN-D4": -0.14, "B2GP-PLYP-D3(BJ)": 0.02, "CCSD(T)": -0.03}, {"member": "e⁻ + TeCl(NMe2) → TeCl⁻ + NMe2 (X = NMe2, dimethylamido)", "ωB97M-V": -0.38, "PBE0-D3(BJ)": -0.36, "r²SCAN-D4": -0.45, "B2GP-PLYP-D3(BJ)": -0.26, "CCSD(T)": -0.29}, {"member": "e⁻ + TeCl(NEtMe) → TeCl⁻ + NEtMe (X = NEtMe, ethylmethylamido)", "ωB97M-V": -0.4, "PBE0-D3(BJ)": -0.37, "r²SCAN-D4": -0.46, "B2GP-PLYP-D3(BJ)": -0.27, "CCSD(T)": -0.3}, {"member": "e⁻ + TeCl(NEt2) → TeCl⁻ + NEt2 (X = NEt2, diethylamido)", "ωB97M-V": -0.4, "PBE0-D3(BJ)": -0.36, "r²SCAN-D4": -0.47, "B2GP-PLYP-D3(BJ)": -0.25, "CCSD(T)": -0.3}, {"member": "e⁻ + TeCl(NiPr2) → TeCl⁻ + NiPr2 (X = NiPr2, diisopropylamido)", "ωB97M-V": -0.35, "PBE0-D3(BJ)": -0.31, "r²SCAN-D4": -0.43, "B2GP-PLYP-D3(BJ)": -0.21, "CCSD(T)": -0.28}, {"member": "e⁻ + TeCl(OMe) → TeCl⁻ + OCH3 (X = OMe, methoxo)", "ωB97M-V": -0.17, "PBE0-D3(BJ)": -0.19, "r²SCAN-D4": -0.19, "B2GP-PLYP-D3(BJ)": -0.04, "CCSD(T)": -0.02}, {"member": "e⁻ + TeCl(OEt) → TeCl⁻ + OEt (X = OEt, ethoxo)", "note": "OEt keeps 1 imaginary mode, of up to 64i cm⁻¹, which pushing the atoms that way didn't remove.", "ωB97M-V": -0.16, "PBE0-D3(BJ)": -0.19, "r²SCAN-D4": -0.19, "B2GP-PLYP-D3(BJ)": -0.01, "CCSD(T)": 0.0}, {"member": "e⁻ + TeCl(OiPr) → TeCl⁻ + OiPr (X = OiPr, isopropoxo)", "ωB97M-V": -0.05, "PBE0-D3(BJ)": -0.07, "r²SCAN-D4": -0.08, "B2GP-PLYP-D3(BJ)": 0.09, "CCSD(T)": 0.09}, {"member": "e⁻ + TeCl(OtBu) → TeCl⁻ + OtBu (X = OtBu, tert-butoxo)", "ωB97M-V": -0.03, "PBE0-D3(BJ)": -0.05, "r²SCAN-D4": -0.06, "B2GP-PLYP-D3(BJ)": 0.12, "CCSD(T)": 0.1}, {"member": "e⁻ + TeCl(OSiMe3) → TeCl⁻ + OSiMe3 (X = OSiMe3, trimethylsiloxo)", "ωB97M-V": 0.49, "PBE0-D3(BJ)": 0.48, "r²SCAN-D4": 0.44, "B2GP-PLYP-D3(BJ)": 0.66, "CCSD(T)": 0.62}, {"member": "e⁻ + TeCl(SH) → TeCl⁻ + SH (X = SH, sulfanyl)", "ωB97M-V": -0.12, "PBE0-D3(BJ)": 0.02, "r²SCAN-D4": -0.01, "B2GP-PLYP-D3(BJ)": -0.09, "CCSD(T)": -0.14}, {"member": "e⁻ + TeCl(SMe) → TeCl⁻ + SMe (X = SMe, methanethiolato)", "ωB97M-V": -0.15, "PBE0-D3(BJ)": -0.01, "r²SCAN-D4": -0.03, "B2GP-PLYP-D3(BJ)": -0.07, "CCSD(T)": -0.14}], "agreement": {"margin": 0.05, "all methods": {"on_each_member's_sign": {"agree": 17, "disagree": 2, "too_close_to_tell": 7}, "on_each_pair's_order": {"agree": 238, "disagree": 27, "too_close_to_tell": 60}}, "PBE0-D3(BJ) against ωB97M-V": {"on_each_member's_sign": {"agree": 19, "disagree": 0, "too_close_to_tell": 7}, "on_each_pair's_order": {"agree": 270, "disagree": 3, "too_close_to_tell": 52}, "mean_difference": 0.0269, "mean_absolute_difference_as_percent_of_the_mean_size": 19.2, "mean_absolute_difference_in_changes_between_members_as_percent_of_their_mean_size": 18.3}, "r²SCAN-D4 against ωB97M-V": {"on_each_member's_sign": {"agree": 21, "disagree": 0, "too_close_to_tell": 5}, "on_each_pair's_order": {"agree": 261, "disagree": 5, "too_close_to_tell": 59}, "mean_difference": -0.0473, "mean_absolute_difference_as_percent_of_the_mean_size": 34.1, "mean_absolute_difference_in_changes_between_members_as_percent_of_their_mean_size": 26.9}, "B2GP-PLYP-D3(BJ) against ωB97M-V": {"on_each_member's_sign": {"agree": 20, "disagree": 0, "too_close_to_tell": 6}, "on_each_pair's_order": {"agree": 264, "disagree": 6, "too_close_to_tell": 55}, "mean_difference": 0.0796, "mean_absolute_difference_as_percent_of_the_mean_size": 38.8, "mean_absolute_difference_in_changes_between_members_as_percent_of_their_mean_size": 25.1}, "CCSD(T) against ωB97M-V": {"on_each_member's_sign": {"agree": 20, "disagree": 0, "too_close_to_tell": 6}, "on_each_pair's_order": {"agree": 262, "disagree": 5, "too_close_to_tell": 58}, "mean_difference": 0.0438, "mean_absolute_difference_as_percent_of_the_mean_size": 27.6, "mean_absolute_difference_in_changes_between_members_as_percent_of_their_mean_size": 25.3}}}]}